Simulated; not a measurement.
{"formula": "La2Cu(SeO3)4", "space_group": "P2_1/c", "property": "orbital make-up of the electronic states", "method": {"name": "r²SCAN+U (U = 3 eV on Cu), with Löwdin's projections of the states", "program": "our DFT code", "known_error": "In our tests on eleven compounds of Cr to Ni, VASP's U, which acts on other orbitals than our DFT code's, gave the d states 1 to 9 points more of the valence edge, in one made the lowest empty state another band's, and moved the d states' centre up by up to 0.4 eV and the anion's p down by up to 0.6 in the five where those were compared, while another choice of orbitals often changes a share by 10 to 60% of itself."}, "notes": ["Our DFT code projects the states on free atoms' orbitals, made orthogonal by Löwdin's method, and our own script averages over energy, so counts and shares are approximate.", "A shell's centre is the mean energy of the middle 80% of its filled states, over all its element's atoms, and its marks are the means around their 10% and 90% points. Its count includes its share of the bonds, so a formally empty shell has one too.", "What a shell has below the lowest energy that is counted, as in the 2s bands of N, O and F, is left out, so its count can be short.", "Energies are from the valence-band top, and states are counted down to −12 eV. A shell may have gaps between its marks, so its centre is a mean and needn't be a level. Weight in a distant band can pull a mark far out, and the centre too.", "The U lowers the filled states of the shell that it acts on and raises the empty ones, so these figures depend on its size.", "The shares of the highest filled and the lowest empty state are means over any states that are degenerate with them. Those within 0.3 eV can differ, since a flatter band nearby can outweigh that state.", "The rest of the states lies in shells that aren't named, such as most elements' outer s, or in no orbital, as between the atoms. Most metals' empty p shells aren't projected on, so their neighbours' counts and shares take in part of that weight.", "The d shell of La is wide enough to take in part of the neighbours' states, so its weight in the filled states can be too high.", "The f shell of La is empty in the free atom, so its count is mixed in from other states, and its weight in the filled states depends much on the projection.", "These states are calculated without spin–orbit coupling, which would split Se 4p.", "The remaining notes are on the crystal's structure and ground state.", "In our tests on ten oxides and oxychlorides of divalent Cu, the gap in r²SCAN with a U missed measured ones by 0.4 eV on average, and was from 1.0 too narrow to 0.4 too wide.", "r²SCAN+U can choose the wrong magnetic order, or give one to a crystal that really has none."], "caution": "The crystal's structure or ground state is in some doubt; see the notes after the results.", "values": {"filled_shells": {"La 5d": {"electrons_per_atom": 1.1, "centre_eV": -3.17, "lower_mark_eV": -6.3, "upper_mark_eV": -1.0}, "La 4f": {"electrons_per_atom": 0.2, "centre_eV": -2.12, "lower_mark_eV": -5.3, "upper_mark_eV": -0.6}, "Cu 3d": {"electrons_per_atom": 9.2, "centre_eV": -3.31, "lower_mark_eV": -5.4, "upper_mark_eV": -1.5}, "Se 4p": {"electrons_per_atom": 2.1, "centre_eV": -4.68, "lower_mark_eV": -6.4, "upper_mark_eV": -1.1}, "O 2p": {"electrons_per_atom": 4.8, "centre_eV": -2.56, "lower_mark_eV": -5.9, "upper_mark_eV": -0.6}}, "shares_within_0.3_eV_of_the_valence_band_top_percent": {"O 2p": 75, "Se 4p": 7, "Cu 3d": 7, "La 5d": 1, "La 4f": 1, "the rest": 8}, "shares_within_0.3_eV_of_the_conduction_band_bottom_percent": {"Cu 3d": 63, "O 2p": 27, "Se 4p": 2, "La 5d": 1, "the rest": 6}, "shares_of_the_highest_filled_state_percent": {"O 2p": 75, "Cu 3d": 13, "Se 4p": 4, "La 5d": 1, "the rest": 7}, "shares_of_the_lowest_empty_state_percent": {"Cu 3d": 63, "O 2p": 27, "Se 4p": 2, "La 5d": 1, "La 4f": 1, "the rest": 6}}, "structure": {"cell": {"a": 10.631, "b": 7.149, "c": 8.437, "beta": 110.7}, "sites": [["La", "4e", 0.4158, 0.1682, 0.2631], ["Cu", "2a", 0, 0, 0], ["Se", "4e", 0.1279, 0.1713, 0.371], ["Se", "4e", 0.311, 0.6803, 0.3678], ["O", "4e", 0.0562, 0.1129, 0.8298], ["O", "4e", 0.1439, 0.1283, 0.1771], ["O", "4e", 0.2937, 0.2171, 0.4698], ["O", "4e", 0.3465, 0.6156, 0.5707], ["O", "4e", 0.3811, 0.5134, 0.2803], ["O", "4e", 0.4382, 0.6555, 0.9068]], "relaxed_in": "r²SCAN+U (U = 3 eV on Cu)", "starting_structure": "a calculated one from the Materials Project"}, "ground_state": {"method": "r²SCAN+U", "program": "our DFT code", "energy_above_hull_meV_per_atom": 0, "magnetic_order": "antiferromagnetic"}, "notes_on_the_results": {"notes": ["The remaining notes are on the crystal's structure and ground state.", "The electrons with a U may settle in several states, and this is the lowest that a search found in this cell."]}, "run_times": {"this_property": ["Our DFT code, r²SCAN+U single point with density of states (38 atoms, 48 k-points, 336-point k-mesh for the density of states, spin-polarised): 4.0 min on 16 vCPUs (AMD EPYC)."]}}